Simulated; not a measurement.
{"formula": "TaIrSn", "space_group": "F-43m", "property": "Mössbauer parameters", "of": {"nucleus": "193Ir"}, "method": {"name": "r²SCAN", "program": "dft", "known_error": "In our tests its isomer shifts missed 7 measured ones by 0.12 mm/s on average, of a range of 2.5, but none was in an alloy."}, "notes": ["The parameters are for atoms at rest. They are calculated with harder PAW data than usual. Velocities are for the γ ray of 73 keV.", "The isomer shift is against Ir metal, from the density at the nucleus by a straight line that is fitted to the measured shifts of 7 sites. So few sites make the known error itself unsure, and five of them are complex ions, which we calculated in salts of our own choice.", "The values leave out spin–orbit coupling.", "The remaining notes are on the crystal's structure and ground state.", "In an intermetallic compound, boride, carbide or silicide of a transition metal, the gap in r²SCAN can be too wide as well as too narrow."], "values": {"sites": {"Ir": {"isomer_shift_mm_per_s": 1.12, "quadrupole_splitting_mm_per_s": 0}}}, "structure": {"cell": {"a": 6.194}, "sites": [["Ta", "4a", 0, 0, 0], ["Ir", "4c", 0.25, 0.25, 0.25], ["Sn", "4b", 0.5, 0.5, 0.5]], "relaxed_in": "r²SCAN", "starting_structure": "a calculated one from the Alexandria database"}, "ground_state": {"method": "r²SCAN", "program": "dft", "energy_above_hull_meV_per_atom": 0, "magnetic_order": "none"}, "notes_on_the_results": {"notes": ["By Löwdin's projections, Ir's d orbitals hold 8.01 electrons. These counts move charge from anions to cations, so they compare only between sites with like neighbours, and to about 0.03 electron."]}, "run_times": {"this_property": ["r²SCAN single point with electric field gradients (3 atoms, 9×9×9 k-mesh, 800 eV cutoff): 12 s on 4 vCPUs (AMD EPYC).", "r²SCAN single point (3 atoms, 9×9×9 k-mesh): 5 s on 4 vCPUs (AMD EPYC).", "Together these used 68 vCPU-seconds."]}}